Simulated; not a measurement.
{"formula": "ZrCu4", "space_group": "I4/m", "property": "orbital make-up of the electronic states", "method": {"name": "r²SCAN, with Löwdin's projections of the states", "program": "our DFT code", "known_error": "In our tests on 61 crystals, our DFT code and VASP agreed within 0.05 eV on a centre and 1 point on a share nine times in ten, but another choice of orbitals often changes a share by 10 to 60% of itself, and typically moves a centre by 0.1 eV, or by 0.3 for an early metal's d and 0.7 for a metal's p."}, "notes": ["Our DFT code projects the states on free atoms' orbitals, made orthogonal by Löwdin's method, and our own script averages over energy, so counts and shares are approximate.", "A shell's centre is the mean energy of the middle 80% of its filled states, over all its element's atoms, and its marks are the means around their 10% and 90% points. Its count includes its share of the bonds, so a formally empty shell has one too.", "Energies are from the Fermi level, and states are counted down to −12 eV, or −17 for Zr 4d. A shell may have gaps between its marks, so its centre is a mean and needn't be a level. Weight in a distant band can pull a mark far out, and the centre too.", "Densities of states are of both spins, and are converged to about 5%, except beside narrow peaks and in dips. Those at the Fermi level are averaged over about 0.1 eV, so beside a steep edge they take in its tail.", "The rest of the states lies in shells that aren't named, such as most elements' outer s, or in no orbital, as between the atoms. Most metals' empty p shells aren't projected on, so their neighbours' counts and shares take in part of that weight."], "caution": "The crystal's structure or ground state is in some doubt; see the notes after the results.", "values": {"filled_shells": {"Zr 4d": {"electrons_per_atom": 3.5, "centre_eV": -2.83, "lower_mark_eV": -5.4, "upper_mark_eV": -0.5}, "Cu 3d": {"electrons_per_atom": 9.7, "centre_eV": -3.49, "lower_mark_eV": -4.7, "upper_mark_eV": -2.4}}, "states_at_the_fermi_level_per_eV_per_atom": 0.43, "mean_states_per_eV_per_atom_in_ranges_from_the_fermi_level": {"−1.5 to 0 eV": 0.39, "−0.3 to 0 eV": 0.31, "0 to 0.3 eV": 0.44, "0 to 1.5 eV": 0.47}, "shares_at_the_fermi_level_percent": {"Zr 4d": 51, "Cu 3d": 18, "the rest": 31}, "states_at_the_fermi_level_per_eV_per_atom_of_its_element": {"Zr 4d": 1.07, "Cu 3d": 0.096}}, "structure": {"cell": {"a": 5.791, "c": 4.053}, "sites": [["Zr", "2a", 0, 0, 0], ["Cu", "8h", 0.1955, 0.4253, 0]], "relaxed_in": "r²SCAN", "starting_structure": "a calculated one from the Alexandria database"}, "ground_state": {"method": "r²SCAN", "program": "our DFT code", "energy_above_hull_meV_per_atom": 72, "magnetic_order": "none"}, "notes_on_the_results": {"notes": ["Within 1.5 eV of the Fermi level the density of states, per eV and atom and averaged over about 0.1 eV, is highest (0.58) at +0.50 eV. Within 1.5 eV of the Fermi level it is lowest (0.23) at −0.30 eV.", "The remaining notes are on the crystal's structure and ground state.", "Another structure of this formula, one built by analogy with a form of TiCu₄, in space group Pnma, lies 12 meV per atom below the crystal."]}, "run_times": {"this_property": ["Our DFT code, r²SCAN single point with density of states (5 atoms, 11×11×11 k-mesh, 20×20×20 k-mesh for the density of states): 26 s on 16 vCPUs (Intel Xeon)."]}}